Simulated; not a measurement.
{"formula": "YbNi2Si2", "space_group": "I4/mmm", "property": "altermagnetism and spin splitting", "method": {"name": "r²SCAN", "program": "dft", "known_error": "Its classing of a given order agreed with a second analysis for all 137 antiferromagnets in our tests, so it is as sure as the calculated order and structure."}, "notes": ["The values leave out spin–orbit coupling.", "The remaining notes are on the crystal's structure and ground state.", "r²SCAN binds trivalent Yb too weakly, by about 0.6 eV for each Yb atom beyond its usual error, and divalent YbCl₂ by 0.4, in our tests against measurement. It also puts Yb's filled 4f levels too high, which narrows the gap of a compound of divalent Yb or closes it."], "caution": "The crystal's structure or ground state is in some doubt; see the notes after the results.", "values": {"is_altermagnet": false, "largest_spin_moment_within_a_sphere_μB": 0.32}, "structure": {"cell": {"a": 3.922, "c": 9.527}, "sites": [["Yb", "2a", 0, 0, 0], ["Ni", "4d", 0, 0.5, 0.25], ["Si", "4e", 0, 0, 0.3721]], "relaxed_in": "r²SCAN", "starting_structure": "a calculated one from the Materials Project"}, "ground_state": {"method": "r²SCAN", "program": "dft", "energy_above_hull_meV_per_atom": 0, "magnetic_order": "antiferromagnetic", "kind_of_order_is_decided_in_this_method": false}, "notes_on_the_results": {"notes": ["In the calculated order, spins are parallel out to 3.92 Å, and opposed in all of the Yb–Yb pairs at 5.51 Å and in none at 5.55 Å. The real crystal's pattern can be another.", "It isn't an altermagnet, since a translation takes one spin's atoms to the other's, which makes the two spins' bands the same at every k-point. None of the orders that were searched is one.", "The remaining notes are on the crystal's structure and ground state.", "The magnetic order is undecided, since the lowest states are too close to rank with confidence. DFT often gives a metal weak moments that the real one lacks, so this one's may not be real.", "Spin–orbit coupling takes the ground state's density of states at the Fermi level from 1.10 to 1.44 per eV per atom. So large a change may come from a sharp peak, and is then unreliable.", "Spin–orbit coupling takes the ground state's largest spin moment from 0.32 to 0.16 μB."]}}